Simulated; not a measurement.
{"formula": "Cs2CeSc2S6", "space_group": "C2/m", "property": "effective masses", "method": {"name": "r²SCAN+rVV10 without spin–orbit coupling or phonons, as the bare bands' conductivity masses, averaged over each edge's carriers at 300 K", "program": "The DFT code and BoltzTraP2 26.3.1"}, "notes": ["A carrier's mass is the harmonic mean over directions.", "The distance to the next band is the least at one k-point, among the states within 0.1 eV of the edge.", "A density-of-states mass gives the effective density of states at 300 K, and can lie under the conductivity mass where a band isn't parabolic.", "Values are capped at 50 mₑ. A heavier mass is only rough, and the interpolation's noise can make it far too light.", "Coordinates of k are in the reciprocal axes of the conventional cell.", "The remaining notes are on the crystal's structure and ground state.", "r²SCAN leaves the 4f electron of trivalent Ce at the Fermi level, which can make an insulator a metal. A partly filled 4f shell has several states in r²SCAN, and a calculation can end in one that is up to 0.1 eV per atom above the lowest.", "The gap in r²SCAN+rVV10 is typically 20 to 30% too narrow, by our tests."], "caution": "Some of these results are doubtful; see the notes after them.", "values": {"electron_mass_mₑ": "over 50", "electron_masses_by_direction_mₑ": {"at 2° from the normal to the ab plane": "over 50", "across that direction": "over 50"}, "electron_density_of_states_mass_mₑ": 35, "effective_density_of_conduction_states_at_300_K_per_cm3": 5.3e+21, "conduction_bottom_at": "zone-boundary point k = (0.5, 0.5, −0.5)", "distance_to_the_next_conduction_band_eV": 0.15, "hole_mass_mₑ": 1.4, "hole_masses_by_direction_mₑ": {"along a": 0.81, "along b": 1.1, "normal to the ab plane": "over 50"}, "hole_density_of_states_mass_mₑ": 2.9, "effective_density_of_valence_states_at_300_K_per_cm3": 1.2e+20, "valence_top_at": "Γ", "distance_to_the_next_valence_band_eV": 0.0}, "structure": {"cell": {"a": 6.681, "b": 11.645, "c": 8.432, "beta": 105.25}, "sites": [["Cs", "4g", 0, 0.1658, 0], ["Ce", "2c", 0, 0, 0.5], ["Sc", "4h", 0, 0.3333, 0.5], ["S", "4i", 0.2888, 0, 0.3253], ["S", "8j", 0.23, 0.1728, 0.6737]], "relaxed_in": "r²SCAN+rVV10", "starting_structure": "a calculated one from the Alexandria database"}, "ground_state": {"method": "r²SCAN+rVV10", "program": "dft", "energy_above_hull_meV_per_atom": 10, "magnetic_order": "none"}, "notes_on_the_results": {"notes": ["The conduction band comes within 0.02 eV of its bottom at Γ too.", "Electrons, whose edge lies at the zone-boundary point k = (0.5, 0.5, −0.5): 25000 mₑ at 2° from the normal to the ab plane and 1200 across that direction, with a harmonic mean of 1800. Their band comes within 0.02 eV of that edge at Γ, where the gap counts as direct. Their density-of-states mass, with all bands and valleys, is 35.3 mₑ. At the edge's own wavevector, the next band lies 0.15 eV higher. Among the states within 0.1 eV of the edge, that vertical distance is no smaller.", "Holes, whose edge lies at Γ: 0.81 mₑ along a, 1.11 along b and 53 normal to the ab plane, with a harmonic mean of 1.39. Their density-of-states mass, with all bands and valleys, is 2.91 mₑ. At the edge's own wavevector, the next band lies 0.03 eV lower. Among the states within 0.1 eV of the edge, that vertical distance falls to zero.", "HSE06 puts the conduction bottom at zone-boundary point k = (0, 1, 0), so the electrons' masses may differ from these.", "The gap of these bands, 1.41 eV, is well under HSE06's with spin–orbit coupling, 2.37, so their edges may be other states than the real ones, or have other shapes.", "The conduction band may be cerium's 4f, which r²SCAN misplaces.", "The remaining notes are on the crystal's structure and ground state.", "Its Ce comes out tetravalent, with no moment, which is doubtful in a compound without N, O, F or Cl: in our tests Ce was trivalent in all 30 such compounds that had a gap and a measured structure, though most of their formulas ask for that. So the real crystal, if it exists, may have moments on Ce, and then a narrower gap or none, whatever the method's usual error."], "on_the_method": {"known_error": "We have no test on bands as narrow as its electrons', whose masses depend strongly on the functional, and whose real carriers often hop as small polarons."}}, "run_times": {"this_property": ["r²SCAN+rVV10 single point with band energies, 5 runs (11 atoms, 30 k-points): from 8 s (bands at 55 k-points) to 21 s (bands at 320 k-points) on 16 vCPUs, summing to 75 s.", "BoltzTraP2, band interpolation and Boltzmann transport (11 atoms, 12 bands, 569 irreducible k-points): 7 s on 4 vCPUs (AMD EPYC).", "Together these used 20 vCPU-minutes."]}}